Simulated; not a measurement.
{"formula": "ScTe2", "space_group": "Immm", "property": "band gap", "method": {"name": "HSE06, without phonons or spin–orbit coupling, but for the values that name the coupling", "program": "dft", "known_error": "In our tests HSE06 closed several narrow gaps, of up to 0.3 eV, and an optical one of 0.75 eV. A zero can also be false where the real crystal has a lower symmetry."}, "notes": ["The calculation keeps the crystal's symmetry, so it could miss a gap that needs orbitals or charges to order, or atoms to pair."], "structure": {"cell": {"a": 3.978, "b": 5.927, "c": 13.742}, "sites": [["Sc", "4i", 0, 0, 0.3651], ["Te", "4g", 0, 0.2518, 0], ["Te", "4j", 0.5, 0, 0.2134]], "relaxed_in": "r²SCAN+rVV10", "starting_structure": "a calculated one from the Alexandria database"}, "values": {"band_gap_eV": 0.0, "band_gap_with_spin_orbit_eV": 0.0}, "ground_state": {"method": "r²SCAN+rVV10", "program": "dft", "energy_above_hull_meV_per_atom": 56, "band_gap_eV": 0.0, "band_gap_with_spin_orbit_eV": 0.0, "magnetic_order": "none"}, "notes_on_the_results": {"notes": ["When HSE06 is made self-consistent with spin–orbit coupling, there is still no gap."]}, "run_times": {"this_property": ["HSE06 single point with band energies (6 atoms, 135 k-points, bands at 9 k-points): 2.1 min on 16 vCPUs (AMD EPYC).", "r²SCAN+SOC single point with band energies (6 atoms, 200 k-points, with a search for the band edges over many further k-points): 11 s on 16 vCPUs (AMD EPYC).", "HSE06+SOC single point with band energies (6 atoms, 135 k-points, bands at 1 k-point): 9.7 min on 16 vCPUs (AMD EPYC).", "r²SCAN single point, 2 runs (6 atoms): 6 s (60 k-points) and 14 s (560 k-points) on 4 vCPUs (AMD EPYC).", "r²SCAN single point with band energies (6 atoms, 320 k-points, bands at 233 k-points): 9 s on 16 vCPUs (AMD EPYC).", "Together these used 3.3 vCPU-hours."]}}